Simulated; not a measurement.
{"formula": "La2MnFeO6", "space_group": "P-1", "property": "electric field gradients and quadrupole couplings", "method": {"name": "r²SCAN+U (U = 1.7 eV on Mn and 2.5 eV on Fe)", "program": "dft", "known_error": "In our tests on 74 crystals, none a known magnet or with a U, 83 quadrupole couplings lay typically 10% from the measured ones, but small ones can be far off, and in four salts with nearly degenerate d orbitals Fe's Mössbauer splittings were mostly 1.6 to 3 times too large."}, "notes": ["The gradients are for atoms at rest. Vzz is the tensor's principal value of largest size. A coupling is the size of eQVzz/h, for the isotope's tabulated quadrupole moment Q (Stone, IAEA, INDC(NDS)-0833, 2021). A site's number counts its element's sites in the structure's order.", "The gradients are those of the magnetic state, whose order, uneven filling of the orbitals or slight distortion can give a site a gradient or an asymmetry that the structure's symmetry forbids. Where it makes a site's atoms differ, the largest is given. An NQR line leaves out the hyperfine field of that order, which would split it.", "The remaining notes are on the crystal's structure and ground state.", "The crystal's structure is within 0.1 Å of space group R-3.", "In our tests on oxides, the gap in r²SCAN with a U missed measured ones by 0.5 eV on average, and was about as often too wide as too narrow.", "r²SCAN+U can choose the wrong magnetic order, or give one to a crystal that really has none."], "caution": "The crystal's structure or ground state is in some doubt; see the notes after the results.", "values": {"sites": {"La": {"Vzz_1e21_V_per_m2": 8.06, "asymmetry": 0.27, "isotope": "139La", "quadrupole_coupling_size_MHz": 40.2, "highest_NQR_line_MHz": 8.54}, "Mn": {"Vzz_1e21_V_per_m2": 0.77, "asymmetry": 0.36, "Vzz_axis": "towards a neighbouring O", "isotope": "55Mn", "quadrupole_coupling_size_MHz": 6.15, "highest_NQR_line_MHz": 1.8}, "Fe": {"Vzz_1e21_V_per_m2": 16.2, "asymmetry": 0.54}, "O1": {"Vzz_1e21_V_per_m2": 6.38, "asymmetry": 0.2, "isotope": "17O", "quadrupole_coupling_size_MHz": 3.95, "highest_NQR_line_MHz": 1.17}, "O2": {"Vzz_1e21_V_per_m2": 6.36, "asymmetry": 0.15, "isotope": "17O", "quadrupole_coupling_size_MHz": 3.94, "highest_NQR_line_MHz": 1.18}, "O3": {"Vzz_1e21_V_per_m2": 6.36, "asymmetry": 0.18, "isotope": "17O", "quadrupole_coupling_size_MHz": 3.94, "highest_NQR_line_MHz": 1.17}}}, "structure": {"cell": {"a": 5.436, "b": 5.448, "c": 5.497, "alpha": 61.3, "beta": 61.51, "gamma": 62.11}, "sites": [["La", "2i", 0.2506, 0.2495, 0.2498], ["Mn", "1a", 0, 0, 0], ["Fe", "1h", 0.5, 0.5, 0.5], ["O", "2i", 0.1697, 0.77, 0.3081], ["O", "2i", 0.2391, 0.695, 0.8281], ["O", "2i", 0.3077, 0.1795, 0.7654]], "relaxed_in": "r²SCAN+U (U = 1.7 eV on Mn and 2.5 eV on Fe)", "starting_structure": "a calculated one from the Open Quantum Materials Database"}, "ground_state": {"method": "r²SCAN+U", "program": "dft", "energy_above_hull_meV_per_atom": 44, "magnetic_order": "ferromagnetic", "kind_of_order_is_decided_in_this_method": false}, "notes_on_the_results": {"notes": ["By Löwdin's projections, Mn's d orbitals hold 5.00 electrons, and dxy + dx²−y² − (dxz + dyz)/2 − dz² is +0.01, with z along the axis of Vzz. These counts move charge from anions to cations, so they compare only between sites with like neighbours, and to about 0.03 electron. A positive imbalance makes Vzz more positive, but uneven p orbitals, which aren't counted, often outweigh it.", "The remaining notes are on the crystal's structure and ground state.", "Started from a learned potential's guess instead, DFT relaxes the crystal into another form, with space group C2/m and 12.24 Å³ per atom, which is 23 meV per atom lower, and which the energy above the hull doesn't count.", "The electrons with a U may settle in several states, and this is the lowest that a search found in this cell."]}, "run_times": {"this_property": ["r²SCAN+U single point with electric field gradients (10 atoms, 384 k-points, spin-polarised): 42 s on 16 vCPUs (AMD EPYC).", "r²SCAN+U single point (10 atoms, 384 k-points, spin-polarised): 37 s on 16 vCPUs (AMD EPYC).", "Together these used 21 vCPU-minutes."]}}